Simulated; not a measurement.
{"formula": "FeSnSbO6", "space_group": "P-31c", "property": "electric field gradients and quadrupole couplings", "method": {"name": "r²SCAN+U (U = 2.5 eV on Fe)", "program": "dft", "known_error": "In our tests on 74 crystals, none a known magnet or with a U, 83 quadrupole couplings lay typically 10% from the measured ones, but small ones can be far off, and in four salts with nearly degenerate d orbitals Fe's Mössbauer splittings were mostly 1.6 to 3 times too large."}, "notes": ["The gradients are for atoms at rest. Vzz is the tensor's principal value of largest size. A coupling is the size of eQVzz/h, for the isotope's tabulated quadrupole moment Q (Stone, IAEA, INDC(NDS)-0833, 2021).", "Spin–orbit coupling is left out, which can move the gradients at and beside Sn and Sb. In our tests it moved some heavy elements' by next to nothing, and Bi's in Bi₂Se₃ by over half.", "The gradients are those of the magnetic state, whose order, uneven filling of the orbitals or slight distortion can give a site a gradient or an asymmetry that the structure's symmetry forbids. Where it makes a site's atoms differ, the largest is given. An NQR line leaves out the hyperfine field of that order, which would split it.", "The remaining notes are on the crystal's structure and ground state.", "In our tests on oxides, the gap in r²SCAN with a U missed measured ones by 0.5 eV on average, and was about as often too wide as too narrow.", "r²SCAN+U can choose the wrong magnetic order, or give one to a crystal that really has none."], "structure": {"cell": {"a": 5.193, "c": 8.752}, "sites": [["Fe", "2b", 0, 0, 0], ["Sn", "2c", "1/3", "2/3", 0.25], ["Sb", "2d", "2/3", "1/3", 0.25], ["O", "12i", 0.0108, 0.3428, 0.6274]], "relaxed_in": "r²SCAN+U (U = 2.5 eV on Fe)", "starting_structure": "a calculated one from the Alexandria database"}, "values": {"sites": {"Fe": {"Vzz_1e21_V_per_m2": 0.36, "asymmetry": 0.0}, "Sn": {"Vzz_1e21_V_per_m2": 6.59, "asymmetry": 0.0}, "Sb": {"Vzz_1e21_V_per_m2": 4.71, "asymmetry": 0.0, "Vzz_axis": "along c", "isotope": "121Sb", "quadrupole_coupling_size_MHz": 61.9, "highest_NQR_line_MHz": 18.6}, "O": {"Vzz_1e21_V_per_m2": -10.8, "asymmetry": 0.34, "isotope": "17O", "quadrupole_coupling_size_MHz": 6.71, "highest_NQR_line_MHz": 1.97}}}, "ground_state": {"method": "r²SCAN+U", "program": "dft", "energy_above_hull_meV_per_atom": 122, "magnetic_order": "antiferromagnetic"}, "notes_on_the_results": {"notes": ["By Löwdin's projections, Sb's p orbital along the axis of Vzz holds 0.58 electrons, and the two across it 0.59 each on average. These counts move charge from anions to cations, so they compare only between sites with like neighbours, and to about 0.03 electron. In our tests an imbalance of under 0.2 electron followed the gradient poorly.", "The remaining notes are on the crystal's structure and ground state.", "The crystal lies 122 meV per atom above another structure of this formula, one built by analogy with a form of CrSnSbO₆, in space group P4_2nm."]}, "run_times": {"this_property": ["r²SCAN+U single point with electric field gradients (18 atoms, 245 k-points, spin-polarised): 27 s on 16 vCPUs (Intel Xeon).", "r²SCAN+U single point (18 atoms, 245 k-points, spin-polarised): 37 s on 16 vCPUs (Intel Xeon).", "Together these used 17 vCPU-minutes."]}}